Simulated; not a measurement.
{"formula": "CsRbAlF6", "space_group": "P3m1", "property": "orbital make-up of the electronic states", "method": {"name": "r²SCAN, with Löwdin's projections of the states", "program": "our DFT code", "known_error": "In our tests on 61 crystals, our DFT code and VASP agreed within 0.05 eV on a centre and 1 point on a share nine times in ten, but another choice of orbitals often changes a share by 10 to 60% of itself, and typically moves a centre by 0.1 eV, or by 0.3 for an early metal's d and 0.7 for a metal's p."}, "notes": ["Our DFT code projects the states on free atoms' orbitals, made orthogonal by Löwdin's method, and our own script averages over energy, so counts and shares are approximate.", "A shell's centre is the mean energy of the middle 80% of its filled states, over all its element's atoms, and its marks are the means around their 10% and 90% points. Its count includes its share of the bonds, so a formally empty shell has one too.", "What a shell has below the lowest energy that is counted, as in the 2s bands of N, O and F, is left out, so its count can be short.", "Energies are from the Fermi level, and states are counted down to −12 eV, or −17 for Cs 5p and Rb 4p. A shell may have gaps between its marks, so its centre is a mean and needn't be a level. Weight in a distant band can pull a mark far out, and the centre too.", "Densities of states are of both spins, and are converged to about 5%, except beside narrow peaks and in dips. Those at the Fermi level are averaged over about 0.1 eV, so beside a steep edge they take in its tail.", "The empty d shells of Cs and Rb aren't projected on, though those of Ca, Sr and Ba are. So the other atoms' figures take in part of that weight, and can read up to about a fifth higher than they would beside one of those three.", "The rest of the states lies in shells that aren't named, such as most elements' outer s, or in no orbital, as between the atoms. Most metals' empty p shells aren't projected on, so their neighbours' counts and shares take in part of that weight.", "These states are calculated without spin–orbit coupling, which would split Cs 5p and Rb 4p.", "The remaining notes are on the crystal's structure and ground state.", "r²SCAN can give a metal moments that are too large, or that the real one lacks, and can choose the wrong order."], "caution": "The crystal's structure or ground state is in some doubt; see the notes after the results.", "values": {"filled_shells": {"Cs 5p": {"electrons_per_atom": 5.9, "centre_eV": -3.88, "lower_mark_eV": -4.4, "upper_mark_eV": -1.8}, "Rb 4p": {"electrons_per_atom": 6.0, "centre_eV": -6.85, "lower_mark_eV": -6.9, "upper_mark_eV": -6.8}, "Al 3p": {"electrons_per_atom": 0.5, "centre_eV": -2.8, "lower_mark_eV": -4.4, "upper_mark_eV": -2.0}, "F 2p": {"electrons_per_atom": 5.6, "centre_eV": -1.45, "lower_mark_eV": -3.2, "upper_mark_eV": -0.4}}, "states_at_the_fermi_level_per_eV_per_atom": 1.15, "mean_states_per_eV_per_atom_in_ranges_from_the_fermi_level": {"−1.5 to 0 eV": 1.45, "−0.3 to 0 eV": 0.84, "0 to 0.3 eV": 0.37, "0 to 1.5 eV": 0.074}, "shares_at_the_fermi_level_percent": {"F 2p": 99, "the rest": 1}, "states_at_the_fermi_level_per_eV_per_atom_of_its_element": {"Al 3p": 0.001, "F 2p": 1.71}}, "structure": {"cell": {"a": 5.983, "c": 4.89}, "sites": [["Cs", "1a", 0, 0, 0], ["Rb", "1b", "1/3", "2/3", 0.3974], ["Al", "1c", "2/3", "1/3", 0.6883], ["F", "3d", 0.5225, 0.4775, 0.8948], ["F", "3d", 0.8097, 0.1903, 0.4794]], "relaxed_in": "r²SCAN", "starting_structure": "a calculated one from the Alexandria database"}, "ground_state": {"method": "r²SCAN", "program": "our DFT code", "energy_above_hull_meV_per_atom": 62, "magnetic_order": "ferromagnetic", "kind_of_order_is_decided_in_this_method": false}, "notes_on_the_results": {"notes": ["Within 1.5 eV of the Fermi level the density of states, per eV and atom and averaged over about 0.1 eV, is highest (2.63) at −0.55 eV. It stays above half of that from −0.93 to −0.43 eV. Within 1.5 eV of the Fermi level it is lowest (0.000) at the upper end of that range.", "The remaining notes are on the crystal's structure and ground state.", "The magnetic order is undecided, since the lowest states are too close to rank with confidence.", "The crystal's carriers and moments are those of holes in its anions' p bands. A functional without exact exchange spreads such holes too far, and so can a hybrid on the same symmetric structure. A real crystal would probably trap them, on single anions or in bonds between two, and not be a magnetic metal."]}, "run_times": {"this_property": ["Our DFT code, r²SCAN single point with density of states (9 atoms, 7×7×7 k-mesh, 2,366-point k-mesh for the density of states, spin-polarised): 34 s on 16 vCPUs (Intel Xeon)."]}}